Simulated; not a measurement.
{"formula": "BiMn2O2(AsO4)", "space_group": "Pnma", "property": "lattice thermal conductivity", "of": {"temperature_K": 300}, "method": {"name": "harmonic phonons by finite displacements in r²SCAN+U", "program": "Our DFT code for the forces and phonopy 4.13 for the interpolation, with our own scripts for the force constants and sums", "known_error": "In our tests of r²SCAN, 11 of 136 crystals with a measured structure had an imaginary mode, and in 7 crystals whose lowest mode was at 20i to 73i cm⁻¹, VASP's lay within 9 cm⁻¹ of it."}, "notes": ["The vibrations are calculated without spin–orbit coupling, which can shift them with such heavy atoms.", "The remaining notes are on the crystal's structure and ground state.", "In our tests on oxides, the gap in r²SCAN with a U missed measured ones by 0.5 eV on average, and was about as often too wide as too narrow.", "With spin–orbit coupling a gap in r²SCAN+U is usually too narrow, so it needn't be nearer the real one than the gap without.", "r²SCAN+U can choose the wrong magnetic order, or give one to a crystal that really has none."], "caution": "Some of these results are doubtful; see the notes after them.", "values": {"conductivity_W_per_m_K": null}, "structure": {"cell": {"a": 12.355, "b": 5.5, "c": 8.226}, "sites": [["Bi", "4c", 0.0911, 0.25, 0.0165], ["Mn", "4c", 0.3984, 0.25, 0.1929], ["Mn", "4c", 0.4084, 0.25, 0.7926], ["As", "4c", 0.1975, 0.25, 0.4659], ["O", "4c", 0.2373, 0.25, 0.2694], ["O", "4c", 0.306, 0.25, 0.5881], ["O", "8d", 0.0074, 0.5041, 0.8349], ["O", "8d", 0.1212, 0.503, 0.4923]], "relaxed_in": "r²SCAN+U (U = 1.7 eV on Mn)", "starting_structure": "a calculated one from the Materials Cloud three-dimensional crystals database, as copied in the data set Massive Atomic Diversity"}, "ground_state": {"method": "r²SCAN+U", "program": "our DFT code", "energy_above_hull_meV_per_atom": 4, "magnetic_order": "antiferromagnetic"}, "notes_on_the_results": {"notes": ["No conductivity was calculated, since the Boltzmann equation needs every phonon to be real.", "There are imaginary modes at 4 of the 8 wavevectors that were calculated. The lowest calculated mode is 37i cm⁻¹ at Γ. It has 91% of its kinetic energy on O. O moves furthest. So the crystal would distort at 0 K, unless zero-point motion prevents it. Heat can make such a structure stable, which harmonic phonons can't show.", "The remaining notes are on the crystal's structure and ground state.", "The ground state's band edges weren't searched for again with spin–orbit coupling, so its gap with that may be too wide."]}, "run_times": {"this_property": ["Our DFT code, r²SCAN+U single point, 152 runs (spin-polarised): from 95 s (40 atoms, 64 k-points) to 16 min (80 atoms, 32 k-points) on 16 vCPUs, summing to 17 h.", "Our DFT code, PBEsol+U single point (40 atoms, 16 k-points, spin-polarised): 34 s on 4 vCPUs (AMD EPYC).", "Our DFT code, PBEsol+U single point (40 atoms, 105 k-points, spin-polarised): 32 s on 16 vCPUs (AMD EPYC).", "Our DFT code, PBEsol+U relaxation (40 atoms, 16 k-points, spin-polarised, 6 steps): 26 s on 16 vCPUs (AMD EPYC).", "Our DFT code, PBEsol+U single point with band energies, 2 runs (40 atoms, 105 k-points, spin-polarised): 52 s (bands at 32 k-points) and 59 s (bands at 73 k-points) on 16 vCPUs (AMD EPYC).", "Our DFT code, PBEsol+U DFPT permittivity and Born charges with their ground state (40 atoms, 36 k-points, further k-points of its own for the field's response, spin-polarised): 6.9 min on 16 vCPUs (Intel Xeon).", "phonopy, phonon spectrum and thermal properties from given force constants (40 atoms): 11 s on 4 vCPUs (AMD EPYC).", "phonopy, phonon density of states from given force constants (40 atoms): 4 s on 4 vCPUs (AMD EPYC).", "Together these used 276 vCPU-hours."]}}